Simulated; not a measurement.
{"formula": "LaIr2Sb2", "space_group": "P4/nmm", "property": "Mössbauer parameters", "of": {"nucleus": "193Ir"}, "method": {"name": "r²SCAN", "program": "dft", "known_error": "These runs use the DFT code's usual PAW data, as the ground state did."}, "notes": ["The hyperfine field rests on the calculated magnetic order, leaves out its orbital and dipolar parts, which can be as large, and isn't given as a value. It has hardly been tested at this nucleus, and may be several times off.", "Spin–orbit coupling is left out, which can move the gradients at and beside Ir and Sb. In our tests it moved some heavy elements' by next to nothing, and Bi's in Bi₂Se₃ by over half.", "The gradients are those of the magnetic state, whose order, uneven filling of the orbitals or slight distortion can give a site a gradient or an asymmetry that the structure's symmetry forbids.", "The remaining notes are on the crystal's structure and ground state.", "The magnetic orders were compared without spin–orbit coupling, which is strong on Ir, and can change which is lowest.", "r²SCAN can give a metal moments that are too large, or that the real one lacks, and can choose the wrong order."], "caution": "The crystal's structure or ground state is in some doubt; see the notes after the results.", "structure": {"origin_choice": 2, "cell": {"a": 4.577, "c": 10.459}, "sites": [["La", "2c", 0.25, 0.25, 0.2467], ["Ir", "2a", 0.75, 0.25, 0], ["Ir", "2c", 0.25, 0.25, 0.6207], ["Sb", "2b", 0.75, 0.25, 0.5], ["Sb", "2c", 0.25, 0.25, 0.8684]], "relaxed_in": "r²SCAN", "starting_structure": "a calculated one, made by putting other elements into a structure from the Materials Project or the Crystallography Open Database and relaxing it with the learned potential PET-OMat"}, "values": {"sites": {"Ir1": {"isomer_shift_mm_per_s": -1.14, "quadrupole_splitting_mm_per_s": -2.32, "Vzz_1e21_V_per_m2": -15.1, "asymmetry": 0, "Vzz_axis": "along c", "contact_hyperfine_field_T": null}, "Ir2": {"isomer_shift_mm_per_s": -0.04, "quadrupole_splitting_mm_per_s": -0.75, "Vzz_1e21_V_per_m2": -4.89, "asymmetry": 0, "Vzz_axis": "along c (towards a neighbouring Sb)", "contact_hyperfine_field_T": null}}, "mean_isomer_shift_mm_per_s": -0.59}, "ground_state": {"method": "r²SCAN", "program": "dft", "energy_above_hull_meV_per_atom": 21, "magnetic_order": "ferromagnetic", "kind_of_order_is_decided_in_this_method": false}, "notes_on_the_results": {"notes": ["The parameters are for atoms at rest. Velocities are for the γ ray of 73 keV. The splitting has the sign of eQVzz, for the ground level's tabulated quadrupole moment Q of +751 mb (Stone, IAEA, INDC(NDS)-0833, 2021). A site's number counts its element's sites in the structure's order.", "At Ir1 the calculation gives a contact hyperfine field of +29.8 T, counted as positive along the crystal's net spin moment.", "At Ir2 the calculation gives a contact hyperfine field of −1.9 T, counted as positive along the crystal's net spin moment.", "By Löwdin's projections in the DFT code, Ir1's d orbitals hold 8.21 electrons, and dxy + dx²−y² − (dxz + dyz)/2 − dz² is −0.14, with z along the axis of Vzz; Ir2's d orbitals hold 8.25 electrons, and dxy + dx²−y² − (dxz + dyz)/2 − dz² is −0.12, with z along the axis of Vzz. These counts move charge from anions to cations, so they compare only between sites with like neighbours, and to about 0.03 electron. A positive imbalance makes Vzz more positive, but uneven p orbitals, which aren't counted, often outweigh it.", "The isomer shift is against Ir metal, from the density at the nucleus by a straight line that is fitted to the measured shifts of 7 sites. So few sites make the known error itself unsure, and five of them are complex ions, which we calculated in salts of our own choice.", "The remaining notes are on the crystal's structure and ground state.", "The magnetic order is undecided, since the lowest states are too close to rank with confidence."]}, "run_times": {"this_property": ["r²SCAN single point with electric field gradients (10 atoms, 1,800 k-points, spin-polarised): 2.9 min on 16 vCPUs (Intel Xeon).", "r²SCAN single point with electric field gradients on a coarser k-mesh as a check (10 atoms, 800 k-points, spin-polarised): 5.1 min on 4 vCPUs (Intel Xeon).", "r²SCAN single point (10 atoms, 512 k-points, spin-polarised): 29 s on 16 vCPUs (AMD EPYC).", "Together these used 74 vCPU-minutes."]}}